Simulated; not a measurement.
{"formula": "FeRh7", "space_group": "Fm-3m", "property": "magnetic ground state among collinear orders", "method": {"name": "r²SCAN", "program": "dft", "known_error": "On metals of V to Ni other than oxides and halides in our tests, it told rightly whether a magnet has a net moment or is an antiferromagnet in 82 of 96, made strong magnets' net moments 14% too large on average, and gave moments to 13 of 22 that have no magnetic order. Its competing phases and elements may have used one too. Put on one zero, their energies agreed within 0.13 meV per atom in nine of ten, but about one magnetic run in fifty ended in another state."}, "notes": ["The moments are spins alone, and a site's is that within a sphere whose radius is about 0.4 of its atom's shortest bond.", "A label such as Rh2 counts that element's sites, in the structure's order.", "r²SCAN can give a metal moments that are too large, or that the real one lacks, and can choose the wrong order."], "caution": "Some of these results are doubtful; see the notes after them.", "values": {"magnetic_order": "antiferromagnetic", "kind_of_order_is_decided_in_this_method": true, "net_moment_μB_per_formula_unit": 0.0, "site_moments_μB": {"Fe": [3.47, -3.47], "Rh2": [0.18, -0.18, 0.0]}, "list_of_orders": [{"order": "the ground state's order (spins opposed in 2/3 of the Fe–Fe pairs at 5.37 Å)", "energy_meV_per_magnetic_atom": -87}, {"order": "spins opposed in half of the Fe–Fe pairs at 5.37 Å", "energy_meV_per_magnetic_atom": -51}, {"order": "parallel spins", "energy_meV_per_magnetic_atom": 0}, {"order": "no moments", "energy_meV_per_magnetic_atom": 1491}]}, "structure": {"cell": {"a": 7.579}, "sites": [["Fe", "4a", 0, 0, 0], ["Rh", "4b", 0.5, 0.5, 0.5], ["Rh", "24d", 0, 0.25, 0.25]], "relaxed_in": "r²SCAN", "starting_structure": "a calculated one from the Alexandria database"}, "ground_state": {"method": "r²SCAN", "program": "dft", "energy_above_hull_meV_per_atom": 0}, "notes_on_the_results": {"notes": ["By their coarse meshes of k-points, the list's energies can be several meV off.", "Spins are opposed in 2/3 of the Fe–Fe pairs at 5.36 Å and in none at 7.58 Å. The spins form alternating (100) layers, 3.8 Å apart.", "This is the lowest state found from five collinear starts. The list's distances and energies, per Fe, are from rougher runs with fewer k-points, on the structure relaxed from parallel spins. With the two compared states relaxed and with the full k-points, this state lies 81 meV per Fe below parallel spins."]}}